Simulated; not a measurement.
{"material": "amorphous Si₀.₉Zn₀.₁O₁.₉ on InGaP₂", "family": "amorphous insulators on silicon, germanium and other cubic channels", "design": {"channel": "InGaP2", "host": "Si", "guest": "Zn", "share": 0.1, "nitrogen": 0}, "what": "one periodic stack of amorphous Si₀.₉Zn₀.₁O₁.₉ and InGaP₂(001), with two interfaces", "formula": "Ga24In24Zn5O109P40Si46", "method": "A stack is periodic, with two abrupt interfaces on InGaP₂(001), and has no native oxide, interlayer, hydrogen or fixed charge. Both of the channel's faces end in Ga and In. The insulator has just enough extra anions to take the electrons of the faces' cut bonds. The channel is an unstrained, ordered cell of eight atoms, and not a random alloy. The insulator was melted and quenched between the faces by the learned potential PET-MAD, with every mass set to 25 u, under restraints that keep the channel whole, its back bonds free of anions, the anions apart and the film unpolarised. Then r²SCAN relaxed it for up to about eight steps at one k-point, with the channel's inner planes held, and lined up the two sides by the potentials at their atoms. The insulator's edges are medians over 6 cells of the glass alone, which PET-MAD quenched and r²SCAN relaxed. They are from PBE0 with 1/ε∞ of exact exchange, in one snapshot of PET-MAD's zero-point and 300 K vibrations. The channel's edges are HSE06's at r²SCAN's lattice, with the valence edge raised as spin–orbit coupling raises r²SCAN's. The code is our DFT code, but for the channel's lattice and spin–orbit shift and the glass's ε∞, which are VASP's.", "check_against_measurements": {"summary": "This method failed its check, against internal photoemission from one group on 12 channels and photoemission from seven groups on silicon. Between channels, a change in the insulator's conduction edge over the channel's valence edge was 0.68 eV off (root mean square), where 0.5 was allowed and predicting no change gives 0.70. A change of insulator was 0.69 eV off for electrons, against 0.64, and 0.87 for holes, against 0.92. Without silica, both were about twice as far off as predicting no change. Against internal photoemission, the conduction edges of insulators other than silica lay 0.5 eV too low on silicon, on average, and 0.5 eV too high on germanium. Barriers for holes were 0.7 eV too high on average, and Al₂O₃'s and HfO₂'s on silicon 0.9 to 2.3 eV too high. Nine of the alloy channels weren't compared, SiGe among them. The channel's gap, which the barrier for electrons subtracts, is unchecked, as are the density, the permittivity and the bonds.", "properties": {}}, "caveats": ["The potential feels no long-range field, and it sets where the ions near the interface end up, and so the interface's dipole. Melting eight pairs again in r²SCAN moved their mean barriers by up to 0.7 eV, and the standard errors leave that out.", "A stack has a gap if r²SCAN gives it over 0.3 eV at its one k-point. The others are averaged in, and the mean is unsound if they are the majority.", "By our own rule, a cell is partly crystallised if its cations' strongest Bragg peak is over half a perfect crystal's. Glassy ones have 0.15 to 0.4 of it, and some lie between.", "The hybrid's gaps of these glasses can miss those of real films by about 2 eV either way. Silica's is 9.9 eV against a measured 8.9 (Afanas'ev and Stesmans, 2000)."], "this_stack": {"electron_barrier_ev": 4.056, "hole_barrier_ev": 3.105, "r2scan_gap_at_one_k_point_ev": 1.785}, "mean_of_all_stacks": {"electron_barrier_ev": 3.067, "hole_barrier_ev": 4.094, "percent_with_a_gap": 100.0}, "partly_crystallised": false, "strongest_bragg_peak_of_the_cations": 0.177, "mean_atom_of_the_channel_faces": {"bonds_to_insulator_anions": 2.062, "bonds_to_insulator_cations": 0.062, "bonds_along_the_face": 0.0, "share_with_under_four_bonds": 0.062}, "largest_force_left_ev_angstrom": 0.066, "quench_ps": 13.8, "structure_from_learned_potential": {"lattice_angstrom": [[11.355, 0.0, 0.0], [0.0, 11.355, 0.0], [0.0, 0.0, 33.744]], "sites_fractional": [["Ga", 0.9697, 0.9829, 0.4149], ["In", 0.2054, 0.1955, 0.4256], ["Ga", 0.0142, 0.4909, 0.4129], ["In", 0.2133, 0.7375, 0.4178], ["Ga", 0.5195, 0.0178, 0.4196], ["In", 0.745, 0.2548, 0.4164], ["Ga", 0.4792, 0.5434, 0.4176], ["In", 0.7732, 0.7573, 0.4224], ["P", 0.1184, 0.3503, 0.3778], ["P", 0.3801, 0.125, 0.3816], ["P", 0.1021, 0.8747, 0.375], ["P", 0.3683, 0.6461, 0.3723], ["P", 0.6053, 0.3953, 0.3829], ["P", 0.8774, 0.1298, 0.3753], ["P", 0.6234, 0.8729, 0.3792], ["P", 0.8931, 0.6234, 0.3774], ["Ga", 0.9967, 0.2462, 0.3343], ["In", 0.2517, 0.9987, 0.3367], ["Ga", 0.9976, 0.7476, 0.3337], ["In", 0.2467, 0.4938, 0.3364], ["Ga", 0.4965, 0.2549, 0.3391], ["In", 0.747, 0.9973, 0.335], ["Ga", 0.5037, 0.7586, 0.3356], ["In", 0.7488, 0.5006, 0.337], ["P", 0.1144, 0.125, 0.2944], ["P", 0.3856, 0.375, 0.2944], ["P", 0.1144, 0.625, 0.2944], ["P", 0.3856, 0.875, 0.2944], ["P", 0.6144, 0.125, 0.2944], ["P", 0.8856, 0.375, 0.2944], ["P", 0.6144, 0.625, 0.2944], ["P", 0.8856, 0.875, 0.2944], ["Ga", 0.0, 0.0, 0.2524], ["In", 0.25, 0.25, 0.2524], ["Ga", 0.0, 0.5, 0.2524], ["In", 0.25, 0.75, 0.2524], ["Ga", 0.5, 0.0, 0.2524], ["In", 0.75, 0.25, 0.2524], ["Ga", 0.5, 0.5, 0.2524], ["In", 0.75, 0.75, 0.2524], ["P", 0.1144, 0.375, 0.2103], ["P", 0.3856, 0.125, 0.2103], ["P", 0.1144, 0.875, 0.2103], ["P", 0.3856, 0.625, 0.2103], ["P", 0.6144, 0.375, 0.2103], ["P", 0.8856, 0.125, 0.2103], ["P", 0.6144, 0.875, 0.2103], ["P", 0.8856, 0.625, 0.2103], ["Ga", 0.0, 0.25, 0.1682], ["In", 0.25, 0.0, 0.1682], ["Ga", 0.0, 0.75, 0.1682], ["In", 0.25, 0.5, 0.1682], ["Ga", 0.5, 0.25, 0.1682], ["In", 0.75, 0.0, 0.1682], ["Ga", 0.5, 0.75, 0.1682], ["In", 0.75, 0.5, 0.1682], ["P", 0.1144, 0.125, 0.1262], ["P", 0.3856, 0.375, 0.1262], ["P", 0.1144, 0.625, 0.1262], ["P", 0.3856, 0.875, 0.1262], ["P", 0.6144, 0.125, 0.1262], ["P", 0.8856, 0.375, 0.1262], ["P", 0.6144, 0.625, 0.1262], ["P", 0.8856, 0.875, 0.1262], ["Ga", 0.9982, 0.0033, 0.085], ["In", 0.2516, 0.2473, 0.0837], ["Ga", 0.9981, 0.501, 0.085], ["In", 0.2607, 0.7421, 0.0854], ["Ga", 0.5026, 0.9991, 0.0846], ["In", 0.7569, 0.2471, 0.0827], ["Ga", 0.5087, 0.4972, 0.0865], ["In", 0.7452, 0.7593, 0.0822], ["P", 0.1188, 0.3844, 0.0411], ["P", 0.3959, 0.1266, 0.0436], ["P", 0.1414, 0.8955, 0.0502], ["P", 0.4003, 0.6172, 0.0446], ["P", 0.6322, 0.3925, 0.0429], ["P", 0.878, 0.1132, 0.0374], ["P", 0.6203, 0.8965, 0.0367], ["P", 0.8915, 0.6321, 0.0437], ["Ga", 0.0292, 0.2243, 0.0114], ["In", 0.2824, 0.9866, 0.9988], ["Ga", 0.036, 0.7541, 0.0162], ["In", 0.2859, 0.4779, 0.0004], ["Ga", 0.5028, 0.2751, 0.0073], ["In", 0.714, 0.05, 0.9805], ["Ga", 0.5038, 0.7538, 0.0044], ["In", 0.7493, 0.529, 0.997], ["Si", 0.6933, 0.8629, 0.7007], ["Si", 0.2304, 0.4373, 0.8025], ["Si", 0.4201, 0.9856, 0.6168], ["O", 0.6239, 0.3997, 0.5798], ["Si", 0.8795, 0.5858, 0.9183], ["O", 0.1249, 0.98, 0.5398], ["O", 0.9329, 0.1886, 0.6499], ["O", 0.9643, 0.8938, 0.7807], ["O", 0.6292, 0.6808, 0.9731], ["Si", 0.2352, 0.6014, 0.6511], ["O", 0.352, 0.1092, 0.6101], ["O", 0.5372, 0.5669, 0.9156], ["O", 0.3692, 0.8891, 0.5856], ["O", 0.264, 0.2533, 0.553], ["Si", 0.0188, 0.8028, 0.9365], ["O", 0.7575, 0.6544, 0.9062], ["O", 0.559, 0.0006, 0.6085], ["O", 0.3376, 0.3066, 0.7007], ["Si", 0.8608, 0.9775, 0.7626], ["Si", 0.2506, 0.7191, 0.9602], ["O", 0.2378, 0.2789, 0.9119], ["Si", 0.2655, 0.7965, 0.5943], ["Si", 0.6658, 0.9064, 0.617], ["O", 0.481, 0.7046, 0.6764], ["O", 0.775, 0.0323, 0.7971], ["Si", 0.3763, 0.382, 0.6622], ["O", 0.2496, 0.178, 0.7573], ["O", 0.5924, 0.1516, 0.4436], ["Si", 0.6507, 0.4199, 0.5333], ["Si", 0.6891, 0.6596, 0.5121], ["O", 0.9378, 0.4068, 0.6328], ["O", 0.5102, 0.992, 0.8676], ["Si", 0.1872, 0.2513, 0.5129], ["O", 0.7693, 0.6142, 0.4726], ["O", 0.6426, 0.5511, 0.6397], ["O", 0.0014, 0.2676, 0.854], ["O", 0.8647, 0.3191, 0.7058], ["O", 0.5816, 0.9888, 0.9392], ["Zn", 0.9355, 0.149, 0.4963], ["Si", 0.71, 0.1595, 0.8013], ["O", 0.9774, 0.8001, 0.5461], ["Si", 0.6088, 0.681, 0.6555], ["Si", 0.925, 0.6713, 0.5492], ["O", 0.9775, 0.7085, 0.7336], ["O", 0.2658, 0.3235, 0.8328], ["Si", 0.8631, 0.9802, 0.8971], ["O", 0.7313, 0.3245, 0.6423], ["Si", 0.6444, 0.1844, 0.4892], ["O", 0.3307, 0.8128, 0.7229], ["O", 0.838, 0.4795, 0.947], ["Zn", 0.3589, 0.6667, 0.8224], ["O", 0.5991, 0.5515, 0.5213], ["O", 0.8702, 0.8928, 0.4427], ["O", 0.5745, 0.1509, 0.8152], ["Si", 0.4686, 0.1057, 0.8427], ["O", 0.725, 0.221, 0.758], ["Zn", 0.4764, 0.1294, 0.9353], ["O", 0.1633, 0.787, 0.9296], ["Si", 0.9958, 0.9424, 0.5537], ["O", 0.1163, 0.25, 0.6964], ["O", 0.8437, 0.0486, 0.9382], ["Si", 0.2786, 0.8329, 0.7673], ["O", 0.219, 0.7494, 0.552], ["O", 0.3217, 0.3372, 0.6209], ["O", 0.368, 0.4593, 0.444], ["O", 0.9885, 0.8356, 0.6684], ["Si", 0.3976, 0.5683, 0.9044], ["O", 0.2145, 0.8112, 0.4744], ["O", 0.998, 0.8658, 0.9786], ["O", 0.3882, 0.3468, 0.9793], ["O", 0.9482, 0.6094, 0.6652], ["O", 0.9438, 0.2747, 0.7781], ["O", 0.968, 0.6755, 0.8111], ["O", 0.784, 0.2072, 0.4753], ["Si", 0.0731, 0.1714, 0.6582], ["Si", 0.0433, 0.1304, 0.8583], ["O", 0.0502, 0.2399, 0.5188], ["Zn", 0.7342, 0.9848, 0.5373], ["O", 0.5156, 0.3713, 0.6539], ["O", 0.3801, 0.4361, 0.8893], ["O", 0.5937, 0.1926, 0.9718], ["Si", 0.2698, 0.222, 0.5998], ["O", 0.6364, 0.7871, 0.499], ["Si", 0.0206, 0.71, 0.6884], ["O", 0.9651, 0.5879, 0.511], ["O", 0.252, 0.1533, 0.4834], ["O", 0.6108, 0.7726, 0.6188], ["O", 0.1639, 0.8559, 0.6199], ["O", 0.1212, 0.0986, 0.8201], ["O", 0.1604, 0.6782, 0.6833], ["Si", 0.2486, 0.4926, 0.4669], ["O", 0.1684, 0.6669, 0.9959], ["O", 0.4318, 0.2078, 0.8771], ["O", 0.5715, 0.7889, 0.903], ["O", 0.9625, 0.5626, 0.8806], ["O", 0.1894, 0.3906, 0.7584], ["O", 0.9583, 0.599, 0.5879], ["O", 0.3518, 0.0816, 0.8187], ["Si", 0.4403, 0.8333, 0.6942], ["O", 0.3302, 0.514, 0.6705], ["O", 0.3997, 0.9286, 0.6606], ["O", 0.0971, 0.0337, 0.6661], ["O", 0.7051, 0.724, 0.6884], ["Si", 0.2754, 0.7298, 0.5096], ["O", 0.7813, 0.6764, 0.5472], ["O", 0.3772, 0.8114, 0.7995], ["O", 0.7777, 0.247, 0.8323], ["O", 0.2226, 0.9631, 0.7678], ["O", 0.7832, 0.8926, 0.7352], ["Si", 0.9867, 0.5504, 0.8332], ["O", 0.317, 0.5938, 0.9466], ["Zn", 0.1714, 0.991, 0.4879], ["O", 0.1606, 0.7525, 0.7763], ["O", 0.7909, 0.4307, 0.5204], ["O", 0.4721, 0.9078, 0.4552], ["Si", 0.8643, 0.3109, 0.6577], ["O", 0.7355, 0.9364, 0.8805], ["O", 0.6195, 0.0814, 0.5186], ["Si", 0.9954, 0.5339, 0.6282], ["Si", 0.0543, 0.9253, 0.6386], ["Si", 0.9022, 0.3122, 0.8224], ["Si", 0.6278, 0.4129, 0.6285], ["O", 0.1505, 0.56, 0.4365], ["Si", 0.6026, 0.9261, 0.8967], ["Si", 0.8665, 0.5086, 0.4889], ["O", 0.9235, 0.0559, 0.8621], ["O", 0.137, 0.5227, 0.6279], ["Si", 0.6268, 0.6738, 0.9234], ["O", 0.9618, 0.6733, 0.9445], ["O", 0.5582, 0.8872, 0.7153], ["Si", 0.2345, 0.0827, 0.7915], ["O", 0.8991, 0.0109, 0.5258], ["O", 0.9532, 0.8675, 0.9009], ["O", 0.1161, 0.4993, 0.8238], ["O", 0.3567, 0.8097, 0.9767], ["O", 0.2644, 0.591, 0.5003], ["O", 0.1991, 0.3716, 0.4846], ["Si", 0.0185, 0.7605, 0.776], ["O", 0.7189, 0.9386, 0.6608], ["O", 0.1254, 0.1662, 0.9738], ["O", 0.913, 0.4351, 0.4514], ["O", 0.5353, 0.6746, 0.4447], ["O", 0.0708, 0.0704, 0.446], ["O", 0.3403, 0.5206, 0.7992], ["O", 0.1158, 0.0972, 0.8984], ["O", 0.3113, 0.0752, 0.9439], ["O", 0.5981, 0.314, 0.5056], ["O", 0.9798, 0.9702, 0.6009], ["Si", 0.3264, 0.3136, 0.8759], ["Si", 0.509, 0.7849, 0.4749], ["Si", 0.2211, 0.2842, 0.7279], ["O", 0.9054, 0.0903, 0.7359], ["Si", 0.8618, 0.2271, 0.7421], ["O", 0.8879, 0.4531, 0.8213], ["O", 0.1393, 0.2056, 0.6175], ["O", 0.4147, 0.7565, 0.509], ["Si", 0.1962, 0.1569, 0.9321], ["O", 0.3546, 0.6714, 0.8777], ["O", 0.3052, 0.6822, 0.6195], ["O", 0.7596, 0.9065, 0.583]]}, "structure_after_r2scan": {"lattice_angstrom": [[11.355, 0.0, 0.0], [0.0, 11.355, 0.0], [0.0, 0.0, 33.744]], "sites_fractional": [["Ga", 0.9742, 0.9789, 0.4134], ["In", 0.2133, 0.1891, 0.425], ["Ga", 0.0088, 0.484, 0.4146], ["In", 0.2098, 0.7302, 0.4194], ["Ga", 0.5174, 0.0096, 0.4196], ["In", 0.7476, 0.2543, 0.4209], ["Ga", 0.4705, 0.5324, 0.4187], ["In", 0.7765, 0.7573, 0.4242], ["P", 0.1165, 0.346, 0.379], ["P", 0.3826, 0.1207, 0.3807], ["P", 0.1025, 0.8655, 0.3739], ["P", 0.3655, 0.6417, 0.373], ["P", 0.6048, 0.3895, 0.3848], ["P", 0.8758, 0.1299, 0.377], ["P", 0.6237, 0.867, 0.3802], ["P", 0.892, 0.6208, 0.3786], ["Ga", 0.9948, 0.2444, 0.3348], ["In", 0.2494, 0.9959, 0.3371], ["Ga", 0.9951, 0.7431, 0.3335], ["In", 0.243, 0.4903, 0.3372], ["Ga", 0.4973, 0.253, 0.3394], ["In", 0.7463, 0.9963, 0.3361], ["Ga", 0.5008, 0.7548, 0.3362], ["In", 0.7462, 0.4978, 0.3383], ["P", 0.1144, 0.125, 0.2944], ["P", 0.3856, 0.375, 0.2944], ["P", 0.1144, 0.625, 0.2944], ["P", 0.3856, 0.875, 0.2944], ["P", 0.6144, 0.125, 0.2944], ["P", 0.8856, 0.375, 0.2944], ["P", 0.6144, 0.625, 0.2944], ["P", 0.8856, 0.875, 0.2944], ["Ga", 0.0, 0.0, 0.2524], ["In", 0.25, 0.25, 0.2524], ["Ga", 0.0, 0.5, 0.2524], ["In", 0.25, 0.75, 0.2524], ["Ga", 0.5, 0.0, 0.2524], ["In", 0.75, 0.25, 0.2524], ["Ga", 0.5, 0.5, 0.2524], ["In", 0.75, 0.75, 0.2524], ["P", 0.1144, 0.375, 0.2103], ["P", 0.3856, 0.125, 0.2103], ["P", 0.1144, 0.875, 0.2103], ["P", 0.3856, 0.625, 0.2103], ["P", 0.6144, 0.375, 0.2103], ["P", 0.8856, 0.125, 0.2103], ["P", 0.6144, 0.875, 0.2103], ["P", 0.8856, 0.625, 0.2103], ["Ga", 0.0, 0.25, 0.1682], ["In", 0.25, 0.0, 0.1682], ["Ga", 0.0, 0.75, 0.1682], ["In", 0.25, 0.5, 0.1682], ["Ga", 0.5, 0.25, 0.1682], ["In", 0.75, 0.0, 0.1682], ["Ga", 0.5, 0.75, 0.1682], ["In", 0.75, 0.5, 0.1682], ["P", 0.1144, 0.125, 0.1262], ["P", 0.3856, 0.375, 0.1262], ["P", 0.1144, 0.625, 0.1262], ["P", 0.3856, 0.875, 0.1262], ["P", 0.6144, 0.125, 0.1262], ["P", 0.8856, 0.375, 0.1262], ["P", 0.6144, 0.625, 0.1262], ["P", 0.8856, 0.875, 0.1262], ["Ga", 0.9965, 0.0039, 0.0845], ["In", 0.2498, 0.2474, 0.0834], ["Ga", 0.9973, 0.4997, 0.0851], ["In", 0.2593, 0.7427, 0.0855], ["Ga", 0.5012, 0.9987, 0.0842], ["In", 0.7563, 0.2457, 0.0827], ["Ga", 0.508, 0.4964, 0.0863], ["In", 0.7445, 0.7587, 0.082], ["P", 0.1124, 0.38, 0.0408], ["P", 0.3887, 0.1205, 0.0429], ["P", 0.1353, 0.8904, 0.049], ["P", 0.3943, 0.6129, 0.0449], ["P", 0.6255, 0.3854, 0.0426], ["P", 0.8705, 0.1077, 0.0369], ["P", 0.6142, 0.8908, 0.0362], ["P", 0.8867, 0.6267, 0.0437], ["Ga", 0.0191, 0.2214, 0.011], ["In", 0.2741, 0.9795, 0.9977], ["Ga", 0.0312, 0.7464, 0.0157], ["In", 0.2768, 0.4756, 0.0003], ["Ga", 0.4937, 0.269, 0.0061], ["In", 0.6978, 0.0399, 0.9798], ["Ga", 0.496, 0.7467, 0.004], ["In", 0.7427, 0.5213, 0.9978], ["Si", 0.6704, 0.8332, 0.7052], ["Si", 0.212, 0.4186, 0.8011], ["Si", 0.4055, 0.9623, 0.6198], ["O", 0.6057, 0.3862, 0.5792], ["Si", 0.8696, 0.5668, 0.9181], ["O", 0.1064, 0.9682, 0.5386], ["O", 0.9146, 0.1655, 0.6485], ["O", 0.9445, 0.8748, 0.7825], ["O", 0.6198, 0.6687, 0.9738], ["Si", 0.2141, 0.5743, 0.652], ["O", 0.3378, 0.0848, 0.611], ["O", 0.5272, 0.5499, 0.9169], ["O", 0.3597, 0.8616, 0.5894], ["O", 0.2452, 0.2308, 0.5549], ["Si", 0.0077, 0.7889, 0.9353], ["O", 0.7468, 0.6371, 0.9077], ["O", 0.5449, 0.9783, 0.6128], ["O", 0.3205, 0.2815, 0.7019], ["Si", 0.8375, 0.9536, 0.7643], ["Si", 0.2433, 0.7112, 0.9588], ["O", 0.2233, 0.2688, 0.9114], ["Si", 0.2516, 0.7728, 0.5961], ["Si", 0.651, 0.8833, 0.6214], ["O", 0.459, 0.682, 0.6765], ["O", 0.7545, 0.0136, 0.7986], ["Si", 0.3567, 0.3569, 0.6632], ["O", 0.2289, 0.1575, 0.7582], ["O", 0.5884, 0.142, 0.444], ["Si", 0.6334, 0.4088, 0.5329], ["Si", 0.6767, 0.6482, 0.5117], ["O", 0.9127, 0.3846, 0.6308], ["O", 0.4917, 0.9732, 0.8679], ["Si", 0.1789, 0.2447, 0.5131], ["O", 0.7599, 0.6033, 0.473], ["O", 0.6232, 0.5265, 0.6415], ["O", 0.9813, 0.2521, 0.8518], ["O", 0.8413, 0.2918, 0.7042], ["O", 0.5631, 0.9756, 0.9395], ["Zn", 0.9124, 0.143, 0.5079], ["Si", 0.688, 0.1405, 0.801], ["O", 0.9629, 0.7838, 0.5458], ["Si", 0.5891, 0.6561, 0.6575], ["Si", 0.9095, 0.6556, 0.5511], ["O", 0.96, 0.6901, 0.7348], ["O", 0.2497, 0.3078, 0.8323], ["Si", 0.8461, 0.9651, 0.8973], ["O", 0.7098, 0.298, 0.6404], ["Si", 0.631, 0.1731, 0.4903], ["O", 0.307, 0.7858, 0.7238], ["O", 0.8318, 0.4646, 0.949], ["Zn", 0.3486, 0.6453, 0.8199], ["O", 0.5848, 0.5409, 0.5205], ["O", 0.877, 0.891, 0.4433], ["O", 0.5528, 0.1308, 0.8148], ["Si", 0.4479, 0.0852, 0.8425], ["O", 0.7004, 0.1971, 0.7568], ["Zn", 0.462, 0.1193, 0.9338], ["O", 0.1535, 0.7796, 0.9292], ["Si", 0.9807, 0.9253, 0.5543], ["O", 0.0973, 0.2266, 0.6961], ["O", 0.828, 0.0339, 0.9384], ["Si", 0.2577, 0.8121, 0.7681], ["O", 0.2075, 0.7343, 0.5523], ["O", 0.297, 0.3112, 0.623], ["O", 0.3553, 0.4432, 0.4417], ["O", 0.9697, 0.8048, 0.6669], ["Si", 0.3892, 0.5529, 0.9034], ["O", 0.2085, 0.8049, 0.4756], ["O", 0.983, 0.8497, 0.9774], ["O", 0.3782, 0.3433, 0.9797], ["O", 0.9288, 0.5784, 0.6686], ["O", 0.9199, 0.247, 0.7761], ["O", 0.9472, 0.6564, 0.8123], ["O", 0.7725, 0.198, 0.4797], ["Si", 0.0533, 0.1445, 0.6589], ["Si", 0.0235, 0.116, 0.858], ["O", 0.0402, 0.2337, 0.514], ["Zn", 0.7105, 0.9742, 0.544], ["O", 0.4949, 0.347, 0.6529], ["O", 0.3703, 0.4203, 0.8887], ["O", 0.5797, 0.1836, 0.9701], ["Si", 0.2517, 0.1949, 0.601], ["O", 0.6298, 0.7778, 0.4982], ["Si", 0.0014, 0.6834, 0.6896], ["O", 0.9516, 0.5699, 0.5137], ["O", 0.249, 0.1522, 0.4837], ["O", 0.5983, 0.749, 0.6213], ["O", 0.1535, 0.8365, 0.622], ["O", 0.1013, 0.0777, 0.8205], ["O", 0.1409, 0.6516, 0.6843], ["Si", 0.2444, 0.4853, 0.468], ["O", 0.1631, 0.659, 0.9952], ["O", 0.4137, 0.1903, 0.8764], ["O", 0.5577, 0.7727, 0.9048], ["O", 0.9426, 0.5317, 0.8793], ["O", 0.1685, 0.3695, 0.7576], ["O", 0.9402, 0.5889, 0.5912], ["O", 0.3301, 0.0592, 0.8195], ["Si", 0.4188, 0.8083, 0.6962], ["O", 0.31, 0.4886, 0.6718], ["O", 0.3823, 0.909, 0.6639], ["O", 0.073, 0.0073, 0.6691], ["O", 0.6819, 0.6952, 0.692], ["Si", 0.2716, 0.7258, 0.5105], ["O", 0.7661, 0.6614, 0.5479], ["O", 0.3584, 0.795, 0.7998], ["O", 0.7554, 0.2313, 0.8309], ["O", 0.2021, 0.9425, 0.7674], ["O", 0.7582, 0.8611, 0.7405], ["Si", 0.9678, 0.5282, 0.8319], ["O", 0.3077, 0.585, 0.945], ["Zn", 0.1612, 0.9865, 0.4878], ["O", 0.1406, 0.733, 0.7788], ["O", 0.7743, 0.4178, 0.5202], ["O", 0.4648, 0.9, 0.4544], ["Si", 0.843, 0.2861, 0.6561], ["O", 0.7181, 0.9204, 0.8816], ["O", 0.6051, 0.0708, 0.5201], ["Si", 0.9738, 0.511, 0.6295], ["Si", 0.0388, 0.8997, 0.6399], ["Si", 0.8812, 0.2924, 0.8198], ["Si", 0.6078, 0.3905, 0.6281], ["O", 0.1424, 0.5532, 0.4392], ["Si", 0.585, 0.9103, 0.8974], ["Si", 0.8532, 0.4959, 0.4896], ["O", 0.9036, 0.0422, 0.8622], ["O", 0.1151, 0.4954, 0.6293], ["Si", 0.6158, 0.658, 0.9243], ["O", 0.9585, 0.6556, 0.941], ["O", 0.5352, 0.857, 0.7194], ["Si", 0.2138, 0.0609, 0.7918], ["O", 0.8774, 0.9976, 0.5303], ["O", 0.9382, 0.8541, 0.9006], ["O", 0.0987, 0.481, 0.8227], ["O", 0.3492, 0.8012, 0.9757], ["O", 0.2767, 0.5891, 0.4979], ["O", 0.1958, 0.3735, 0.4911], ["Si", 0.9987, 0.7417, 0.7775], ["O", 0.6992, 0.9114, 0.6661], ["O", 0.1151, 0.1596, 0.9741], ["O", 0.8999, 0.4249, 0.4512], ["O", 0.5145, 0.6638, 0.4478], ["O", 0.0932, 0.0529, 0.4398], ["O", 0.3223, 0.5012, 0.7969], ["O", 0.0953, 0.0892, 0.8989], ["O", 0.2958, 0.0652, 0.9426], ["O", 0.5811, 0.3031, 0.5052], ["O", 0.969, 0.9479, 0.6018], ["Si", 0.3118, 0.2998, 0.875], ["Si", 0.4988, 0.7792, 0.476], ["Si", 0.2014, 0.2614, 0.7279], ["O", 0.8771, 0.0621, 0.7348], ["Si", 0.8363, 0.1999, 0.7404], ["O", 0.8705, 0.4334, 0.817], ["O", 0.1218, 0.1708, 0.618], ["O", 0.4084, 0.7638, 0.5124], ["Si", 0.1801, 0.1475, 0.9315], ["O", 0.351, 0.6541, 0.8753], ["O", 0.2834, 0.6535, 0.6197], ["O", 0.7457, 0.8899, 0.5876]]}, "definitions": "The barrier for holes is the channel's valence edge less the insulator's, and that for electrons is the insulator's conduction edge less the channel's. By our own rule, the glass's valence edge passes over one filled level for every 20 anions, which in oxides usually puts it 0.2 to 0.7 eV under the highest, and with nitrogen can put it further. Its conduction edge passes over up to as many empty levels that are spread over fewer than ten atoms.", "run_times": ["r²SCAN and HSE06 on the channel's crystal in our DFT code (8 atoms): 85 s on 16 vCPUs (Intel Xeon).", "melt, quench and vibrations of the glass with PET-MAD, 6 runs (116 atoms): 1,247 to 2,965 s each on 4 vCPUs (AMD EPYC, Intel Xeon).", "r²SCAN relaxation of the glass in our DFT code, 6 runs (116 atoms): 167 to 259 s each on 16 vCPUs (AMD EPYC, Intel Xeon).", "levels of the glass in our DFT code, once with HSE06 and twice with dielectric-dependent PBE0, 6 runs (116 atoms): 216 to 389 s each on 16 vCPUs (AMD EPYC, Intel Xeon).", "melt and quench of the insulator on the channel with PET-MAD, 10 runs (248 atoms): 866 to 2,378 s each on 16 vCPUs (AMD EPYC, Intel Xeon).", "r²SCAN relaxation of the stack in our DFT code, 10 runs (248 atoms): 156 to 440 s each on 16 vCPUs (AMD EPYC, Intel Xeon)."]}